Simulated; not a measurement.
{"formula": "C8H8ClN3O5Ru", "space_group": "P-1", "property": "spin–orbit splittings at the band edges", "method": {"name": "r²SCAN with spin–orbit coupling", "program": "dft", "known_error": "In our tests on 11 semiconductors with no atom heavier than tellurium, r²SCAN's split-off energies were typically 5% under the measured ones (in Carrier and Wei, arXiv:cond-mat/0403409), while its gaps are usually too narrow, and its spin splittings have had only one test against measurement (Sakano et al., arXiv:1205.3005)."}, "notes": ["The bands, and so the gap, were made self-consistent with spin–orbit coupling, with no atom moved.", "The crystal has an inversion, which with time reversal keeps every level twofold, so no band's spins are split.", "Coordinates of k are in the reciprocal axes of the conventional cell.", "The remaining notes are on the crystal's structure and ground state.", "In a crystal of molecules, the gap in r²SCAN+rVV10 was typically 35 to 45% narrower than by G₀W₀ in our tests."], "structure": {"cell": {"a": 6.274, "b": 7.887, "c": 11.509, "alpha": 95.46, "beta": 89.7, "gamma": 93.92}, "sites": [["Ru", "2i", 0.0169, 0.2162, 0.2334], ["C", "2i", 0.0065, 0.4379, 0.6489], ["C", "2i", 0.1668, 0.2836, 0.105], ["C", "2i", 0.1864, 0.5079, 0.3975], ["C", "2i", 0.1998, 0.8972, 0.8602], ["C", "2i", 0.1893, 0.0061, 0.225], ["C", "2i", 0.263, 0.737, 0.128], ["C", "2i", 0.2807, 0.2968, 0.6933], ["C", "2i", 0.2935, 0.4556, 0.7548], ["O", "2i", 0.1307, 0.8799, 0.1424], ["O", "2i", 0.2639, 0.3255, 0.0263], ["O", "2i", 0.3388, 0.9643, 0.9144], ["O", "2i", 0.3425, 0.9925, 0.2891], ["O", "2i", 0.4079, 0.2956, 0.4002], ["N", "2i", 0.0992, 0.2885, 0.6278], ["N", "2i", 0.1233, 0.5417, 0.7264], ["N", "2i", 0.2323, 0.3563, 0.3566], ["H", "2i", 0.045, 0.1887, 0.57], ["H", "2i", 0.1878, 0.6503, 0.0587], ["H", "2i", 0.2676, 0.6747, 0.2084], ["H", "2i", 0.2844, 0.5848, 0.463], ["H", "2i", 0.3826, 0.1917, 0.6906], ["H", "2i", 0.4124, 0.5114, 0.8169], ["H", "2i", 0.4054, 0.1736, 0.3639], ["H", "2i", 0.4242, 0.7791, 0.1033], ["Cl", "2i", 0.1643, 0.882, 0.5945]], "relaxed_in": "r²SCAN+rVV10", "starting_structure": "a measured one from the Crystallography Open Database"}, "values": {"r²SCAN_gap_without_the_coupling_eV": 2.56, "r²SCAN_gap_with_the_coupling_eV": 2.56, "valence_top_at": "zone-boundary point k = (0, 0.5, 0)", "conduction_bottom_at": "near k = (0.5, −0.5, 0.25)", "valence_spin_splitting_meV": 0, "valence_spin_splitting_coefficient_α_eV_Å": 0, "conduction_spin_splitting_meV": 0, "conduction_spin_splitting_coefficient_α_eV_Å": 0}, "ground_state": {"method": "r²SCAN+rVV10", "program": "dft", "energy_above_hull_meV_per_atom": 246, "magnetic_order": "none"}, "notes_on_the_results": {"notes": ["Without the coupling, neither edge is a threefold level that lies clear of the other bands, so no split-off energy is given."]}, "run_times": {"this_property": ["r²SCAN single point, 2 runs (52 atoms): 5 s (18 k-points) and 25 s (80 k-points) on 16 vCPUs (AMD EPYC).", "r²SCAN single point with band energies, 3 runs (52 atoms, 18 k-points): from 7 s (bands at 15 k-points) to 16 s (bands at 51 k-points) on 16 vCPUs (AMD EPYC), summing to 38 s.", "r²SCAN+SOC single point with band energies (52 atoms, 18 k-points, with a search for the band edges over many further k-points): 63 s on 16 vCPUs (Intel Xeon).", "Together these used 35 vCPU-minutes."]}}